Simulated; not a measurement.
{"film": "amorphous InGaZnO₄ of low density (4.75 g/cm³)", "defect": "an oxygen vacancy", "method": "Plane-wave PAW DFT in VASP 6.6.1, with the potentials In_d, Ga_d_GW, Zn, O and H, at 450 eV, in a periodic amorphous cell of about 72 metal atoms, made self-consistent at the one k-point (¼, ¼, ¼). Each run begins with a rough one in PBEsol, which in a charged cell gives a BRMIX warning, as it starts from neutral atoms. Every run is a single point at a structure that r²SCAN relaxed in our DFT code, in a cell that a learned potential had quenched. A defect's structure is a minimum from a search about one site. It needn't be the lowest there, nor its charge the stable one. The cell has one defect for about 100 O, and a uniform background cancels any charge. Its O are matched to the perfect film's by the least movement, which also names any vacant site, and a distance from the defect is from the nearest of that site and its H. r²SCAN and LAK are meta-GGAs, and HSE06 is a screened hybrid. A shift is a core electron's binding energy, as XPS sees it, less its element's mean in the perfect cell. An initial-state shift has no hole, and is that of the depth of r²SCAN's 1s level, for the metals too. A shift with the hole comes from the cost in total energy of taking an electron from one atom's O 1s, In 3d, Ga 2p or Zn 2p shell and out of the cell, while the valence electrons relax, without spin, and the atoms and the other core electrons are held. That cost less the 1s level's depth is set against its mean over eight O, or two atoms of that metal, drawn at random from the perfect cell, and the difference is added to the initial-state shift. A defect's cell is aligned with the perfect one on the levels of the half of the atoms that lie furthest from the defect. The atoms described are any hydroxyl's O, the nearest metal to any H on metal and, where electrons are trapped, the nearby metal or pair of metals whose spheres gain most s electrons in r²SCAN. Beside an H, those must also match the metals that hold the electrons in our DFT code. If that leaves no O or no metal, the most changed one is added, which is that within 4 Å whose 1s level the defect moves most, up or down. In, Ga and Zn count as bonded to O within 2.65, 2.35 and 2.5 Å, and to H within 2.45, 2.2 and 2.25, and H to O within 1.3.", "film's_making": "The film is modelled by 8 cubic, periodic and stoichiometric cells of 168 atoms, with no surface and no hydrogen of their own. A learned potential cooled each from a melt, at 10 K/ps from 1,900 to 700 K, in a swollen box that it then released, which left it less dense, with wider voids. r²SCAN relaxed the cells to zero pressure, though a cube keeps a shear stress of about 1 GPa, and aged them: it put a vacancy (neutral, and +2) or a proton at each O, or a hydride beside each metal atom, relaxed, undid that and relaxed again, and kept any form that was over 0.04 eV lower with no O–O or metal–metal bond. A wider search can still find lower ones. A sputtered or ALD film isn't made so, and its structure may differ.", "known_errors": "An initial-state shift can have the wrong sign beside a defect: in our first 450 or so defects, r²SCAN's hole added 0.4 to 1.0 eV at a hydroxyl, and took 0.3 to 1.0 eV from a metal with trapped electrons, 0.2 ± 0.1 from a hydride's metal and 0.1 ± 0.2 from an O beside a vacancy. Beside a charged defect that was alone, with no free carriers, the shifts would be roughly 0.2 eV higher for each positive charge and lower for each negative one, which can be 100% of them, and that isn't added. The few drawn atoms leave the zero of the shifts with a hole unsure by about 0.04 eV, or 8% of a shift of 0.5 eV. In five defects' cells, a cutoff of 600 eV or four k-points moved r²SCAN's shifts by at most 0.01 eV, or 2% of their mean size. Between gases, such shifts were within about 5% of those of PySCF with all electrons, though each metal had only two or three gases. No larger cell was tried, and no second code has repeated a film.", "lab_check": "Against hydroxyls' measured O 1s shifts in eight crystalline hydroxides and oxyhydroxides, r²SCAN's were 14% (0.16 eV) off on average, mostly too small, which passes our bar of 25%. LAK's and HSE06's were 12% off. In amorphous InGaZnO₄, ZnGa₂O₄ and ZnAl₂O₄, seven separations of O 1s from a metal's line, less the same in that metal's own oxide, were 92% (0.23 eV) off in r²SCAN, which misses that bar, though the sources themselves scatter by 0.1 to 0.3 eV. The shifts of metal–metal bonds in GaSe and InSe had the right sign and were 33% too small, but are too few for a test. No shift at a vacancy or a hydride was checked.", "series": "XPS shifts: oxygen vacancies in amorphous InGaZnO₄ of low density (4.75 g/cm³)", "cell": {"name": "cell 1, site 164", "atoms_with_no_defect": "In24 Ga24 Zn24 O96", "side_Å": 13.92, "film's_density_g/cm³": 4.75}, "charge": "+2", "metals_about_the_vacant_site_in_the_perfect_film": "InGaZn", "atoms_within_4_Å_of_the_defect_or_described_below,_by_their_numbers_in_this_cell,_xyz_in_Å": "the vacant site: 0.00 0.00 0.00; In 5: -1.33 1.69 -0.88; Zn 54: 2.16 -0.16 -0.94; O 73: -1.18 -2.15 0.74; O 135: -0.36 0.81 -2.50; Ga 37: -2.12 -1.58 -0.73; O 80: -1.53 2.05 1.10; O 163: -2.73 0.15 -0.67; Zn 70: 0.78 -2.56 1.07; O 146: 2.52 -1.52 0.39; O 122: 1.71 -1.52 -2.14; O 97: -1.29 -2.09 -2.29; O 125: 2.86 1.47 -1.46; Zn 57: -2.28 0.93 2.53; O 99: -1.84 -0.81 3.17; O 133: -0.39 3.38 -1.59; O 142: 0.96 -3.73 -0.50; Ga 41: 2.49 -2.84 -1.07; Ga 35: -2.08 -2.44 2.35; Zn 61: 3.37 2.09 0.25", "about_this_form": ["The film doesn't go back once this defect is undone, so its changes include a lasting rearrangement."], "atoms": [{"line": "O 1s of atom 163", "is": "the most changed O within 4 Å", "neighbours_(and_how_many_O_each_metal_has)": "Ga at 1.84 Å (4 O), Zn at 1.89 Å (3 O), In at 2.09 Å (4 O)", "from_the_defect_Å": 2.82, "in_the_perfect_film": "Zn at 1.85 Å (3 O), Ga at 1.86 Å (4 O), In at 2.19 Å (5 O)", "moved_from_there_Å": 0.17, "initial-state_shift_in_r²SCAN_eV": 0.91, "of_which_the_change_from_the_perfect_film_eV": 0.65, "shift_with_the_hole_eV": {"r²SCAN": 0.98, "LAK": 0.98, "HSE06": 1.03}}, {"line": "Zn 2p of atom 54", "is": "the most changed metal within 4 Å", "neighbours": "O at 1.84, 1.87 and 1.94 Å; nearest metal Ga at 2.71 Å", "from_the_defect_Å": 2.36, "in_the_perfect_film": "O at 1.89, 1.93, 1.93 and 2.12 Å; nearest metal Ga at 2.81 Å", "moved_from_there_Å": 0.49, "initial-state_shift_in_r²SCAN_eV": 0.95, "of_which_the_change_from_the_perfect_film_eV": 1.32, "shift_with_the_hole_eV": {"r²SCAN": 0.66, "LAK": 0.64, "HSE06": 0.72}}], "other_atoms_within_4_Å": {"columns": "the atom (and its neighbours), its distance from the defect in Å, its initial-state shift in r²SCAN, and the change in that from the perfect film, in eV", "rows": ["In 5 (4 O, was 5 O) 2.32 0.80 0.89", "O 73 (Ga2Zn) 2.56 0.67 0.36", "O 135 (In2Ga) 2.65 0.47 0.46", "Ga 37 (4 O) 2.75 0.59 0.55", "O 80 (InGaZn) 2.79 0.34 0.38", "Zn 70 (4 O) 2.88 0.34 0.30", "O 146 (GaZn3) 2.97 0.32 0.46", "O 122 (Ga2Zn) 3.13 -0.32 0.26", "O 97 (Ga3) 3.35 0.37 -0.14", "O 125 (InZn2) 3.53 0.39 0.46", "Zn 57 (4 O) 3.53 0.45 -0.08", "O 99 (GaZn2) 3.75 0.10 -0.03", "O 133 (In4) 3.76 0.34 0.15", "O 142 (Ga2Zn) 3.89 0.19 0.10", "Ga 41 (4 O) 3.93 0.06 0.27", "Ga 35 (4 O) 3.98 -0.11 0.10", "Zn 61 (3 O) 3.98 0.31 0.08"]}, "initial-state_shifts_in_r²SCAN_of_the_cell's_95_O": {"mean_change_from_the_perfect_film_of_the_11_within_4_Å_eV": 0.28, "greatest_eV": {"here": 1.06, "at_the_same_sites_in_the_perfect_film": 1.22}, "number_over_+0.8_eV": {"here": 5, "at_the_same_sites_in_the_perfect_film": 2}}, "rough_addition_to_the_shifts_beside_the_defect_if_it_were_alone,_with_no_background_or_free_carriers,_as_a_point_charge_in_the_film's_calculated_static_permittivity_eV": 0.6, "mean_seconds_for_one_hole_on_16_vCPUs,_with_the_last_two_starting_from_r²SCAN's_orbitals": {"the start in PBEsol": 258, "r²SCAN": 416, "LAK": 461, "HSE06": 2498}, "run_times": ["r²SCAN ground state, with core levels and field gradients, in VASP, 2 runs (167 to 168 atoms): 685 to 1,227 s each on 16 vCPUs (AMD EPYC, Intel Xeon).", "single points with a core hole in r²SCAN, then LAK, then HSE06, in VASP, 2 runs (167 atoms): 3,629 to 3,639 s each on 16 vCPUs (AMD EPYC, Intel Xeon).", "LAK ground state, with core levels and field gradients, in VASP (167 atoms): 982 s on 16 vCPUs (Intel Xeon).", "HSE06 ground state, with core levels and field gradients, in VASP (167 atoms): 3,511 s on 16 vCPUs (AMD EPYC)."]}